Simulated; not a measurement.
{"title": "A matched pair for the selective deposition of Ru: Ru(dmbd)(CO)₃, with Hacac as the inhibitor, on Cu(111) and on SiOCH", "precursor": "Ru(dmbd)(CO)₃ [tricarbonyl(2,3-dimethylbutadiene)ruthenium]", "inhibitor": "Hacac [acetylacetone (enol)]", "co-reactant": "H₂ [hydrogen]", "series": ["Selective deposition: each precursor, after Hacac [acetylacetone (enol)], on two surfaces. The first is bare Cu(111), and the second is methylated amorphous SiO₂ (a model of SiOCH), with 2.8 Si–CH₃ and 1.4 OH per nm²", "Selective deposition: Ru(dmbd)(CO)₃ [tricarbonyl(2,3-dimethylbutadiene)ruthenium], after each inhibitor, on two surfaces. The first is bare Cu(111), and the second is methylated amorphous SiO₂ (a model of SiOCH), with 2.8 Si–CH₃ and 1.4 OH per nm²"], "method": "Plane-wave PAW DFT, on periodic slabs. Learned potentials quenched any glass and proposed the poses and paths, and r²SCAN+rVV10 refined the lowest, so it gives the structures, bond lengths and charges. The other functionals' energies are single points on those structures, with hybrids only where the slab has a gap. A lower pose or path may exist, and only a few sorts of first reaction were searched. On a layer those were up to three sorts at what is left of the surface, and one attack on the inhibitor.", "known_errors": "Such calculations failed our test of whether they predict a measured selectivity. A kinetic rule, which we fixed beforehand, turned their energies into a call of growth on one surface, on the other, or with no selectivity. It was right for 22 of 50 published cases (44%), where always saying “no selectivity” is right for 25. Of the 25 selective cases it got 6 and had 3 backwards, and it called 9 of the other 25 selective. Where all the functionals agreed it was right for 19 of 38. On 24 further cases it got 11, as does that same guess. This tests the slabs, the energies and that rule together, and says nothing of any one energy's accuracy. The simpler comparisons of rates that are given here weren't tested themselves, and neither they nor the methods' agreement should be read as a forecast of whether or where a film grows. Each surface is one small, ideal patch, which is taken to stay as it is. A rate is that of the most reactive site that was found, however scarce, so a face with few such sites can seem as reactive as one with many. Steps, grain boundaries, dirt, later reactions, the precursor's decomposition in the gas and the growth of nuclei are left out, so a ratio of first steps' rates isn't a film's selectivity. This method's transition states missed our check against measurements: r²SCAN+rVV10 put 18 of 19, mostly of small molecules on silicon and metals, lower against the gas than experiments do, and was off by 0.38 eV on average (76% of their mean size, or 3.7 decades in a rate at 250 °C), and rev-vdW-DF2 by 0.30 eV (59%). A second check judged r²SCAN+rVV10's mean errors by pass marks that we fixed beforehand. Its measurements are mostly of small molecules, and its desorptions mostly of weakly bound ones, near 200 K. The 55 free-energy barriers to desorption from metals were 22% off, mostly too high, which passes, but is no better than guessing one value for all (rev-vdW-DF2 was 30% off, mostly too low, and misses). Without Au and Ag r²SCAN+rVV10's error is 32%, which would miss. The 31 on bare oxides and graphite were 18% off, which passes (rev-vdW-DF2 was 29% off, and misses). The 20 prefactors of desorption were 1.5 decades off, mostly too high, which only just passes, but is no better than guessing one value for all. The 16 free-energy barriers to a first reaction on metals were 26% off, mostly too low, which misses (rev-vdW-DF2 was 26% off, mostly too low, and misses). The 14 free-energy barriers to a layer's decomposition on metals were 51% off, mostly too high, which misses, and is no better than guessing one value for all (rev-vdW-DF2 was 50% off, and misses). The worst was four times too high, in a perfect layer that left its fragments no free site, and 3 more layers gave no value. The 10 chances that a precursor reacts at a collision were 4.2 decades off, too high in 8, which misses, and is no better than guessing one value for all (rev-vdW-DF2 was 4.0 decades off, too high in 8, and misses). About half of those references are our estimates from the dose that saturates a face, whereas the calculation is for its best site. The 12 chances that H₂ or CH₄ reacts at a collision with a metal were 1.6 decades off, too high in 12, which passes (rev-vdW-DF2 was 1.0 decades off, too high in 10, and passes). The 43 full layers' densities were 27% off, which misses. On metals the outcome was right for 42 of 43 molecules that react on heating, and 18 of 27 that leave whole, which misses. Another 5 of its slowest cases hadn't ended. No rate was checked for a precursor of Mo, Ru or Hf, on a native oxide, or for any precursor on a layer. The SiOCH slab may not be in its lowest form. ", "definitions": "Energies are electronic ones, in eV, with no zero-point term. A binding energy, a top and a reaction energy count from the surface and the molecule apart, and are negative where they lie lower. A reaction's top is its highest saddle, or what stands in for one, and its products may lie higher still. Its barrier is that top above the whole molecule's bound state, as it's given. No barrier was searched between that state and the gas or a path's start, so the desorption barrier is taken as the binding's size. A reaction's values are those of the site where its path was followed, and its product may lie lower at another. A table of the fastest reaction's rates takes each method's own fastest at each temperature. But on a layer each reaction's way in from the gas was followed too, and gives the top where it's the harder step. A layer's loss counts from the intact layer, with any co-reactant apart. It's that of one of the better-held molecules, so a weaker one may go sooner, and the last ones later. A method that has no value for it is given r²SCAN+rVV10's in the fates. Those and the uptakes are a freshly dosed layer's, before any co-reactant. A star marks what is bound to the surface, and ·H a molecule or ligand that has taken up a hydrogen.", "rates": {"about": "Rates are by transition-state theory, from each named method's energies on r²SCAN+rVV10's structures, with a value for each temperature. The spread is the range of the methods' logarithms. rev-vdW-DF2 and optB88-vdW are close kin, so their agreement shows little. Gases are ideal, with their translation, rigid rotation, symmetry number and spin. Calculated vibrations are r²SCAN+rVV10's harmonic ones, of the whole molecule and of the surface's light atoms that it engages. A small imaginary one counts as real, and any under 50 cm⁻¹ is raised to that. Estimated vibrations come from a rule of ours, which turns a gas's rigid motions into soft vibrations and is fitted to calculated ones, so their prefactors are only typical ones. On 919 calculated states, most of them outside that fit, it misses the free energy's thermal part by 12% on average (about 13-fold in a rate at 280 °C), and by far more with bulky ligands, so it's shifted to match a like calculated state where there is one. For a bulky precursor that is bonded or reacting on an insulator's layer, that shift instead comes from fits of ours to how tightly its structure is held, made on about 4,000 calculated states. With each face left out in turn, they miss those states' thermal part by 5% on average (about threefold in a rate at 250 °C). They're less sure in the most crowded states, and at a top that is no saddle. On a conductor's layer the same fits are used, and are less sure, since they were made on insulators. They're corrected there by half of their mean miss on the clean face, for that precursor or else for others. Every site is taken to cover 0.2 nm², to match the calculated one, to ignore its neighbours and to trap each molecule that strikes it while it's empty. Desorption follows from that by detailed balance. “At once” marks a constant over kT/h, about 10¹³ s⁻¹, where this theory fails and no spread is given. A reaction's rate is how fast an unreacted site is converted for good, if that were its only reaction. A product can fall back until its by-product leaves, or until a further step uses it up, which is assumed to take a second. Only the time that a site spends unreacted is counted, so a rate can exceed that step's. A reaction with no barrier, whose product lies below the bound molecule, is taken straight from the gas, with no wait as that molecule, so its rate is an upper limit. A layer's group that leaves as a molecule counts as lost only once it's in the gas. An H atom that splits off an arriving molecule on a metal is assumed not to return. The rate includes the wait for a molecule, so it can't exceed the collisions, and methods that all reach that limit may still differ on the barrier. Tunnelling, other conformers and a weakly bound molecule's free gliding are left out, so the spread isn't the whole error. These are single steps on an ideal face, and not rates of growth.", "celsius": [150, 250, 350], "pressures_Pa": {"precursor": 10, "inhibitor": 100, "co-reactant": 100}}, "surfaces": {"Cu(111)": {"is": "bare Cu(111)", "work_function_eV": {"r²SCAN+rVV10": 4.93}}, "SiOCH": {"is": "methylated amorphous SiO₂ (a model of SiOCH), with 2.8 Si–CH₃ and 1.4 OH per nm²", "note": "This is one patch of 1.5 nm² of one glass, whose sites differ from each other and from other patches'. It has strained small rings, and hollows about 5 Å deep. Its methyls are all on top, where a real low-k film also has them inside, and often pores.", "slab's_band_edges_from_the_vacuum_eV": {"r²SCAN+rVV10": {"highest_filled": -7.73, "lowest_empty": -1.43}, "HSE06-D3(BJ)": {"highest_filled": -8.57, "lowest_empty": -1.24}}}}, "precursor_on_the_clean_surfaces": {"SiOCH": {"cell": "1.45 nm², 109 atoms before the gas, 1×1 k-points and 540 eV", "whole_molecule": {"held_by": "1 hydrogen bond between its O and the face's H", "shortest_distances_Å": {"its O to the face's H": 2.14}, "bader_charge_of_the_bound_molecule_e": 0.0, "binding_energy_eV": {"r²SCAN+rVV10": -0.69, "rev-vdW-DF2": -0.59, "optB88-vdW": -0.89, "HSE06-D3(BJ)": -0.77, "ωB97M-V": -0.72, "spread": "0.30 eV (43%)"}, "vibrations": "calculated", "desorption": {"log10_rate_constant_per_second": {"r²SCAN+rVV10": [11.8, "at once", "at once"], "rev-vdW-DF2": [12.9, "at once", "at once"], "optB88-vdW": [9.3, 11.1, 12.3], "HSE06-D3(BJ)": [10.8, 12.3, "at once"], "ωB97M-V": [11.3, 12.7, "at once"], "spread": [3.6, null, null]}}}, "fastest_reaction_by_r²SCAN+rVV10_at_250_C": {"equation": "O–H* + Ru(dmbd)(CO)₃ → O–Ru(CO)₃(dmbd·H)*", "doubts": ["Some of these results are doubtful; see the notes after them."], "sort": "addition of the face's O–H to its dmbd ligand and its Ru", "lengths_at_its_top_Å": {"O–H, parting": 1.56, "H–C, forming": 1.22, "Ru–O, forming": 2.97}, "bader_charge_of_the_gas's_atoms_at_its_end_e": 0.7, "reaction_energy_eV": {"r²SCAN+rVV10": -0.7, "rev-vdW-DF2": -0.55, "optB88-vdW": -0.91, "HSE06-D3(BJ)": -0.66, "ωB97M-V": -0.73, "spread": "0.36 eV (51%)"}, "vibrations": "calculated", "log10_prefactor_per_second_at_250_C": 12.1, "notes_on_the_results": {"doubts": ["By r²SCAN+rVV10 at 250 °C its product mostly falls back, so its rate rests on the assumed further step, and would be higher if that is quicker.", "A path with a saddle 0.34 eV lower was passed over, for its poorer product or its other stages."]}}, "other_reactions": [{"equation": "Ru(dmbd)(CO)₃ → Ru(dmbd)(CO)₂* + CO", "r²SCAN+rVV10": {"reaction_energy_with_the_by_product_in_the_gas_eV": 1.06}}]}, "Cu(111)": "It isn't given here."}, "inhibitor_on_the_clean_surfaces": {"Cu(111)": {"cell": "0.88 nm², 64 atoms before the gas, 4×4 k-points and 540 eV", "whole_molecule": {"held_by": "no bond or hydrogen bond, going by distances", "shortest_distances_Å": {"its O to the face's Cu": 2.33}, "bader_charge_of_the_bound_molecule_e": -0.06, "binding_energy_eV": {"r²SCAN+rVV10": -0.81, "rev-vdW-DF2": -0.54, "optB88-vdW": -0.69, "spread": "0.27 eV (33%)"}, "vibrations": "calculated", "desorption": {"log10_prefactor_per_second_at_250_C": 16.5, "log10_rate_constant_per_second": {"r²SCAN+rVV10": [7.9, 9.5, 10.6], "rev-vdW-DF2": [11.1, 12.2, 12.8], "optB88-vdW": [9.3, 10.7, 11.6], "spread": [3.2, 2.7, 2.2]}}}, "fastest_reaction_by_r²SCAN+rVV10_at_250_C": {"equation": "Hacac → acac* + H*, by O–H scission", "doubts": ["Some of these results are doubtful; see the notes after them."], "sort": "scission of its O–H bond", "lengths_at_its_top_Å": {"O–H, parting": 1.39}, "bader_charge_of_the_gas's_atoms_at_its_end_e": -1.04, "reaction_energy_eV": {"r²SCAN+rVV10": -1.01, "rev-vdW-DF2": -0.4, "optB88-vdW": -0.54, "spread": "0.61 eV (60%)"}, "vibrations": "calculated", "log10_prefactor_per_second_at_250_C": 12.7, "notes_on_the_results": {"doubts": ["By r²SCAN+rVV10 at 250 °C its H could return within a second, so its rate holds only if that H is carried off.", "Its reaction energy is that of a lower form of the product, to which no way was calculated."]}}, "other_reactions": [{"equation": "Hacac → C₅H₇O₂* + H*, by C–H scission", "r²SCAN+rVV10": {"reaction_energy_eV": -0.78}}]}, "SiOCH": {"cell": "1.45 nm², 109 atoms before the gas, 1×1 k-points and 540 eV", "whole_molecule": {"held_by": "1 hydrogen bond between its O and the face's H", "shortest_distances_Å": {"its O to the face's H": 1.67}, "bader_charge_of_the_bound_molecule_e": 0.04, "binding_energy_eV": {"r²SCAN+rVV10": -0.84, "rev-vdW-DF2": -0.79, "optB88-vdW": -1.01, "HSE06-D3(BJ)": -0.89, "ωB97M-V": -0.87, "spread": "0.22 eV (26%)"}, "vibrations": "calculated", "desorption": {"log10_prefactor_per_second_at_250_C": 17.5, "log10_rate_constant_per_second": {"r²SCAN+rVV10": [8.8, 10.5, 11.6], "rev-vdW-DF2": [9.4, 11.0, 12.0], "optB88-vdW": [6.8, 8.9, 10.3], "HSE06-D3(BJ)": [8.2, 10.0, 11.2], "ωB97M-V": [8.5, 10.2, 11.4], "spread": [2.6, 2.1, 1.7]}}}, "fastest_reaction_by_r²SCAN+rVV10_at_250_C": {"equation": "OH* + Hacac → acac* + H₂O", "doubts": ["Its top is the highest structure on the lowest way through all that DFT's search calculated, and may be no true saddle.", "Some of these results are doubtful; see the notes after them."], "sort": "condensation of its O–H with the face's O–H group", "lengths_at_its_top_Å": {"O–H, parting": 2.33, "Si–O, parting": 2.37, "H–O, forming": 0.98, "Si–O, forming": 1.65}, "reaction_energy_with_the_by_product_in_the_gas_eV": {"r²SCAN+rVV10": 0.31, "rev-vdW-DF2": 0.36, "optB88-vdW": 0.1, "HSE06-D3(BJ)": 0.22, "ωB97M-V": 0.09, "spread": "0.27 eV (87%)"}, "the_same_with_the_product_settled_to_a_lower_form_which_the_rates_do_not_use_eV": {"r²SCAN+rVV10": 0.0, "rev-vdW-DF2": 0.05, "optB88-vdW": -0.13, "HSE06-D3(BJ)": -0.03, "ωB97M-V": -0.12, "spread": "0.18 eV"}, "desorption_barrier_of_the_by_product_eV": {"r²SCAN+rVV10": 0.28, "rev-vdW-DF2": 0.21, "optB88-vdW": 0.26, "HSE06-D3(BJ)": 0.23, "ωB97M-V": 0.26, "spread": "0.07 eV (25%)"}, "vibrations": "calculated", "log10_prefactor_per_second_at_250_C": 11.7, "notes_on_the_results": {"doubts": ["An approximate top stands in for its transition state, so its rate is rough."]}}, "other_reactions": [{"equation": "Hacac → acac* + H*, by O–H scission, opening one of the face's Si–O bonds", "r²SCAN+rVV10": {"reaction_energy_eV": -1.02}, "notes_on_the_results": {"doubts": ["A path with a saddle 0.10 eV lower was passed over, for its poorer product or its other stages."]}}]}}, "inhibitor_layers": {"Cu(111)": {"form": "a layer of C₅H₇O₂ from Hacac, held by O–Cu bonds (Hacac → C₅H₇O₂* + ½ H₂)", "molecules_in_the_cell": 4, "molecules_per_nm2": 2.7, "height_Å": 4.5, "bonds_to_the_face": {"O–Cu": {"for_each_molecule": 3.8, "mean_Å": 2.13}}, "share_of_the_face_hidden_from_above": 0.86, "widest_opening_from_above_Å": 1.4, "widest_opening_with_one_missing_Å": 4.9, "energy_of_adding_the_first_eV": {"r²SCAN+rVV10": -0.77, "rev-vdW-DF2": -0.24, "optB88-vdW": -0.4, "spread": "0.53 eV (69%)"}, "loss_by_H₂": {"equation": "C₅H₇O₂* + H₂ → Hacac + H*", "reaction_energy_with_the_by_product_in_the_gas_eV": {"r²SCAN+rVV10": 0.6, "rev-vdW-DF2": 0.32, "optB88-vdW": 0.67, "spread": "0.35 eV (58%)"}, "vibrations": "calculated", "log10_rate_per_molecule_per_second": {"r²SCAN+rVV10": [-2.1, -1.0, -0.3], "rev-vdW-DF2": [-2.7, -1.5, -0.7], "optB88-vdW": [-3.4, -2.1, -1.2], "spread": [1.3, 1.1, 0.9]}, "notes_on_the_results": {"doubts": ["This is of H₂'s binding. No bound state of the whole molecule was found."]}}}, "SiOCH": {"form": "a layer of C₅H₇O₂ from Hacac, held by O–Si bonds, in place of some of the face's OH (Hacac + OH* → C₅H₇O₂* + H₂O)", "doubts": ["Some of these results are doubtful; see the notes after them."], "molecules_in_the_cell": 1, "molecules_per_nm2": 0.7, "height_Å": 2.1, "bonds_to_the_face": {"O–Si": {"for_each_molecule": 2.0, "mean_Å": 1.8}}, "share_of_the_face_hidden_from_above": 0.25, "widest_opening_from_above_Å": 8.6, "face's_protons_left_in_the_cell": {"O–H": 1}, "energy_of_adding_the_first_eV": {"r²SCAN+rVV10": 0.0, "rev-vdW-DF2": 0.04, "optB88-vdW": -0.14, "HSE06-D3(BJ)": -0.03, "ωB97M-V": -0.12, "spread": "0.18 eV"}, "notes_on_the_results": {"doubts": ["By r²SCAN+rVV10 this form wouldn't be taken up in 100 s at 100 Pa and then stay for a second, between 100 and 300 °C, so the layer may not form.", "The layer that we call full hides 25% of the face, not counting the face's own groups, and has an opening 8.6 Å wide. Molecules in another form might fill that."]}}}, "precursor_on_a_full_layer": {"SiOCH": "It wasn't calculated, since this layer isn't shown to stay at any of these temperatures, by any of the methods."}, "precursor_on_a_layer_with_one_molecule_missing": {"SiOCH": "It wasn't calculated, since this layer isn't shown to stay at any of these temperatures, by any of the methods."}, "comparison": {"about": "These are calculated steps on ideal slabs, and no forecast of whether or where a film grows, even where the methods agree. A rule that we built on such steps called 22 of 50 published cases of selective deposition rightly (44%), where always saying “no selectivity” gets 25. What follows comes from the same states as the rates above. The precursor's uptake is how often an empty site gains it for at least a second. Where the bound molecule stays that long, every collision is assumed to count, less any that a calculated saddle before that state turns back. Otherwise it's the collisions times the chance of its likeliest reaction that leaves its central atom there. It has a range where a product can fall back or carry that atom off, or where the whole molecule, if it ignored its neighbours, would fill most sites but leaves within a second, as the further step that uses that state up takes a second or no time. Where r²SCAN+rVV10 has a by-product leave within that second, its calculated exit is the further step, and gives no range. By our own criterion the inhibitor stays where a lone molecule takes the layer's form within 100 s at 100 Pa, and then can't return to the gas within a second. A form that loses an H to a metal, or an acidic one to a bare metallic nitride's N or a metal's adsorbed O (whose hop to the metal is assumed), stays instead unless it's over 0.2 eV uphill in free energy, with that H adsorbed or gone as H₂ at 0.1 Pa, and always where we lack the H's energy. The layer is then taken to be complete, unless heat removes one of its molecules, or takes one over the top of a scission on a metal (other than a β hydrogen's), within a second, which may only thin it, and the precursor then has no rate. Nor has it where a form that wouldn't last crosses such a top, or loses one of two fragments other than H, sooner than it returns to the gas. Otherwise, where no form stays the surface is taken to be clean, though a few molecules may still break there, and where only another form does, whose layer wasn't calculated, the precursor has no rate. A layer is full by our own cut-off on what a further molecule gains, and a missing molecule's site is as it was before the inhibitor came. Further bonds, cross-links and reactions of a molecule's leftover ligands are left out, and only a few sorts of loss were searched. A form that has given off a by-product is assumed not to return, though on a hydroxylated oxide it might, by taking a neighbouring OH's proton.", "the_inhibitor's_fate": {"Cu(111)": {"note": "These leave out its decomposition, which has no calculated rate.", "r²SCAN+rVV10": ["stays unless it decomposes", "stays unless it decomposes", "stays unless it decomposes"], "rev-vdW-DF2": ["doesn't stay", "doesn't stay", "doesn't stay"], "optB88-vdW": ["reacts too slowly to stay", "stays only if its by-product can't return", "doesn't stay"]}, "SiOCH": {"r²SCAN+rVV10": ["reacts too slowly to stay", "reacts too slowly to stay", "reacts too slowly to stay"], "rev-vdW-DF2": ["reacts too slowly to stay", "reacts too slowly to stay", "reacts too slowly to stay"], "optB88-vdW": ["reacts too slowly to stay", "reacts too slowly to stay", "reacts too slowly to stay"], "HSE06-D3(BJ)": ["reacts too slowly to stay", "reacts too slowly to stay", "reacts too slowly to stay"], "ωB97M-V": ["reacts too slowly to stay", "reacts too slowly to stay", "reacts too slowly to stay"]}}, "at_250_C": {"the inhibitor": "By r²SCAN+rVV10, on Cu(111) the inhibitor stays unless it decomposes, and on SiOCH it reacts too slowly to stay. On Cu(111) the layer's form lasts only if the H that it loses is carried off. On Cu(111) H₂ removes a better-held molecule of the layer in about 10^1 s (C₅H₇O₂* + H₂ → Hacac + H*, +0.6 eV). What that leaves can differ from the calculated gap. On Cu(111) no rate is given for the layer's loss by heat. On SiOCH the inhibitor would react in about 10^4.7 s, so a longer dose or a slightly lower barrier would leave some of it. On SiOCH the inhibitor's own barrier is rough, as its top is no saddle. By rev-vdW-DF2, on Cu(111) it doesn't stay."}}}